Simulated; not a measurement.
{"formula": "Pr2Ta2O7Cl2", "space_group": "C2/m", "property": "quasiparticle band gap", "method": {"name": "G₀W₀ from r²SCAN, without phonons or spin–orbit coupling, but for the values that name the coupling", "program": "our DFT code", "known_error": "In our tests on 47 oxides of early transition metals, G₀W₀ from r²SCAN was nearly always too wide: by 0.3 eV on average against ten band gaps, and by 1.2 against 37 edges of absorption. With Ti, V or Cr that is probably partly because our basis is incomplete."}, "notes": ["The 4f electrons of Pr are held in the core, so this is the gap between the other bands, and any 4f level inside it is missed. There is no harder PAW file with that core, so every run has the usual one for Pr.", "Spin–orbit coupling on Ta can narrow the gap by tenths of an eV or more where its p or d states form a band edge, above all a degenerate one.", "Excitons absorb light below this gap: by some tens of meV in a covalent semiconductor, by up to several tenths of an eV in an oxide, and by 1 to 4 eV where molecular ions or separate groups, such as NO₂⁻ or VO₄³⁻, hold them.", "Our DFT code gives the quasiparticle levels, and our own scripts extrapolate them in plane waves and k-points and interpolate them onto a denser mesh of k-points.", "Coordinates of k are in the reciprocal axes of the conventional cell.", "The remaining notes are on the crystal's structure and ground state.", "Pr is calculated as trivalent, with its 4f electrons held in the core, so their moment and levels are left out. Its PAW file is pslibrary's, regenerated with an added f projector that was set by agreement with VASP.", "Pr's filled 4f level can really lie above the anions' bands, and narrow the gap greatly. Pr₂O₃'s measured optical gap is 3.9 eV (quoted by Boust et al., arXiv:2110.00400), while in our test HSE06 gave 5.3 with Pr's 4f shell frozen.", "The ground state's values with spin–orbit coupling are our DFT code's without it, plus the changes that VASP finds in r²SCAN, since our DFT code can't add it with our PAW files that hold 4f electrons in the core."], "caution": "Some of these results are doubtful; see the notes after them.", "values": {"band_gap_eV": 5.03, "gap_type": "indirect", "valence_top_at": "near k = (0, 0.48, 0)", "conduction_bottom_at": "zone-boundary point k = (1, 0, −0.5)", "least_direct_gap_eV": 5.32, "least_direct_gap_at": "Γ", "numerical_error_eV": 0.09, "quasiparticle_weight_at_valence_top": 0.76, "quasiparticle_weight_at_conduction_bottom": 0.81, "gap_between_the_same_states_in_r²SCAN_eV": 3.65, "gap_between_the_same_states_with_bare_exchange_eV": 13.7, "band_gap_with_spin_orbit_eV": 4.96, "least_direct_gap_with_spin_orbit_eV": 5.25}, "structure": {"cell": {"a": 15.475, "b": 3.936, "c": 6.938, "beta": 113.48}, "sites": [["Pr", "4i", 0.3093, 0, 0.3353], ["Ta", "4i", 0.0342, 0, 0.2967], ["O", "2a", 0, 0, 0], ["O", "4i", 0.0802, 0, 0.6518], ["O", "4i", 0.1729, 0, 0.4278], ["O", "4i", 0.4565, 0, 0.6665], ["Cl", "4i", 0.3224, 0, 0.9326]], "relaxed_in": "r²SCAN", "starting_structure": "a calculated one from the Materials Project"}, "ground_state": {"method": "r²SCAN", "program": "our DFT code", "energy_above_hull_meV_per_atom": 0, "band_gap_eV": 3.64, "band_gap_with_spin_orbit_eV": 3.57, "magnetic_order_without_4f_moments": "none"}, "notes_on_the_results": {"notes": ["In r²SCAN the conduction-band bottom is at the zone-boundary point k = (1, 0, 0), where G₀W₀'s band is too near its own bottom to tell which is lower.", "On 36 k-points, with the screening and the empty bands cut off at 100 eV, G₀W₀'s gap is an unconverged 4.70 eV. Extrapolating the mesh, from 15 and 36 points, changes that by −0.02 eV. Extrapolating the basis, by runs with harder PAW files and cutoffs of up to 260 eV on a coarser mesh, and by a remainder that is fitted to higher cutoffs in small cells, changes it by +0.35 eV. An edge lies between the mesh's points, where the correction is interpolated. The numerical error is about ±0.09 eV, mostly from the basis.", "The gap with spin–orbit coupling is G₀W₀'s, less the 0.07 eV that the coupling takes from the gap in VASP's r²SCAN on this structure. That is only an estimate. The least direct gap with it is estimated in the same way. The coupling can't be added in our DFT code, since our PAW files with 4f electrons in the core are only scalar-relativistic."]}, "run_times": {"this_property": ["Our DFT code, G₀W₀@r²SCAN quasiparticle energies with their ground state, 4 runs (13 atoms): from 9 s (4 k-points, 492 bands, 100 eV screening cutoff) to 63 s (4 k-points, 999 bands, 165 eV screening cutoff) on 4 vCPUs (Intel Xeon), summing to 1.8 min.", "Our DFT code, G₀W₀@r²SCAN quasiparticle energies with their ground state, 2 runs (13 atoms): 20 s (36 k-points, 492 bands, 100 eV screening cutoff) and 84 s (4 k-points, 1,911 bands, 260 eV screening cutoff) on 16 vCPUs.", "Our DFT code, r²SCAN single point with band energies (13 atoms, 48 k-points, bands at 15 k-points): 6 s on 4 vCPUs (Intel Xeon).", "Together these used 35 vCPU-minutes."]}}